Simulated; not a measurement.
{"formula": "Na2Ni(CO3)(PO4)", "space_group": "P1", "property": "plasma frequency and Fermi velocity", "method": {"name": "r²SCAN+U (U = 2.4 eV on Ni)", "program": "The DFT code and BoltzTraP2 26.3.1", "known_error": "In our tests on 28 metals, its plasma frequencies missed the measured ones by 13% in the median and were mostly too high, most of all in the magnets Fe and FeSn, at 1.7 and 2.6 times the measured."}, "notes": ["BoltzTraP2 interpolated the bands from 982 irreducible k-points. The sums over the Fermi surface are at 300 K, without spin–orbit coupling. The plasma frequency is Drude's, unscreened. All electrons are taken to have one mean free path λ, which isn't calculated. Correlations that make electrons heavier are left out.", "These figures depend on the U, and this method can leave a real Mott insulator metallic.", "These are the figures of the magnetic order that is given, and can change much with that order.", "The remaining notes are on the crystal's structure and ground state.", "r²SCAN+U can choose the wrong magnetic order, or give one to a crystal that really has none."], "caution": "Some of these results are doubtful; see the notes after them.", "values": {"plasma_frequency_eV": 0.78, "rms_fermi_velocity_1e5_m_per_s": 1.23, "resistivity_times_mean_free_path_1e-16_ohm_m2": 116, "lowest_plasma_frequency_eV": 0.09, "highest_plasma_frequency_eV": 1.32, "resistivity_times_mean_free_path_along_best_axis_1e-16_ohm_m2": 42.9, "resistivity_times_mean_free_path_along_worst_axis_1e-16_ohm_m2": null, "spin_polarisation_of_current_percent": 100}, "structure": {"cell": {"a": 5.024, "b": 6.431, "c": 8.85, "alpha": 88.52, "beta": 88.99, "gamma": 89.69}, "sites": [["Na", "1a", 0, 0, 0], ["Na", "1a", 0.0017, 0.4696, 0.993], ["Na", "1a", 0.0312, 0.6977, 0.3422], ["Na", "1a", 0.4852, 0.9746, 0.5122], ["Ni", "1a", 0.024, 0.248, 0.5973], ["Ni", "1a", 0.4681, 0.7395, 0.9045], ["C", "1a", 0.5307, 0.7374, 0.1813], ["C", "1a", 0.9512, 0.2406, 0.33], ["P", "1a", 0.5325, 0.2381, 0.826], ["P", "1a", 0.9484, 0.7437, 0.6771], ["O", "1a", 0.0154, 0.5551, 0.5822], ["O", "1a", 0.0197, 0.93, 0.5704], ["O", "1a", 0.0925, 0.7461, 0.8275], ["O", "1a", 0.1805, 0.2506, 0.3957], ["O", "1a", 0.3064, 0.7315, 0.1085], ["O", "1a", 0.3834, 0.2306, 0.6785], ["O", "1a", 0.4628, 0.4285, 0.9212], ["O", "1a", 0.4696, 0.0482, 0.9315], ["O", "1a", 0.5316, 0.7503, 0.3219], ["O", "1a", 0.6443, 0.7554, 0.7134], ["O", "1a", 0.7417, 0.729, 0.0975], ["O", "1a", 0.7576, 0.2453, 0.4268], ["O", "1a", 0.8393, 0.237, 0.7925], ["O", "1a", 0.9296, 0.2325, 0.1906]], "relaxed_in": "r²SCAN+U (U = 2.4 eV on Ni)", "starting_structure": "a calculated one from the Alexandria database"}, "ground_state": {"method": "r²SCAN+U", "program": "dft", "energy_above_hull_meV_per_atom": 59, "magnetic_order": "ferromagnetic", "kind_of_order_is_decided_in_this_method": false}, "notes_on_the_results": {"notes": ["The plasma frequency is 1.32 eV along b, 0.31 normal to the bc plane and 0.09 at 2° from c, with a root mean square of 0.78.", "The resistivity times λ is 42.9 × 10⁻¹⁶ Ω m² along b, 449 at 2° from the normal to the bc plane and 3500 at 2° from c, with a harmonic mean of 116. A product of over 999 isn't given as a value, since it is only rough, and the k-mesh's noise can make it far too low.", "The mean plasma frequency is 0.78 eV for the majority spin and 0.00 eV for the minority spin, which add in squares. In these sums the two spins have 0.19 and 0.00 states per eV and atom. With one relaxation time, the current's spin polarisation is 100%, in favour of the majority spin.", "A plasma frequency under 0.2 eV may be mostly the k-mesh's noise.", "Its free electrons move almost only along one direction. Such a metal often opens a gap by a Peierls distortion, which needs a larger cell or less symmetry than the relaxation allows.", "The remaining notes are on the crystal's structure and ground state.", "Another structure of this formula, one from the Materials Project in space group P2_1/m, lies 22 meV per atom below the crystal.", "The magnetic order is undecided, since the lowest states are too close to rank with confidence.", "The ground state's Fermi level lies about 0.5 eV below a gap of about 2.3 eV, with 2 holes between them for every 24 atoms.", "The crystal comes out as a metal with its U, which suits insulators: a U favours moments, and an order of charges or orbitals that would open a gap can be missed."]}, "run_times": {"this_property": ["r²SCAN+U single point with band energies, 6 runs (24 atoms, 300 k-points, spin-polarised): from 3.1 min (bands at 352 k-points) to 4.2 min (bands at 491 k-points) on 16 vCPUs (Intel Xeon), summing to 21 min.", "BoltzTraP2, band interpolation and Boltzmann transport, 3 runs (24 atoms, 5 bands): from 3 s (127 irreducible k-points) to 5 s (982 irreducible k-points) on 4 vCPUs (AMD EPYC), summing to 11 s.", "Together these used 5.5 vCPU-hours."]}}